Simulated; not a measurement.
{"material": "amorphous SiO₂/largely crystalline HfO₂ with an oxide layer of 75% Ti and 25% Nb", "family": "dipole layers between amorphous silica and largely crystalline hafnia", "design": {"dopant": "Ti", "codopant": "Nb", "share": 25}, "added_cations_1e14_per_cm2": {"Nb": 1.81, "Ti": 5.44}, "method": "Learned potentials made this structure. NEP89 quenched the two films, and PET-MAD relaxed them, and then, with every mass set to 25 u, melted the middle of the stack at 5000 K, held it at 3200 K for 4.5 ps, cooled it to 1400 K in 9 ps and then to 100 K, and relaxed it. r²SCAN at 500 eV (PAW, Γ point, dipole correction) then relaxed it for up to 12 steps, towards 0.12 eV/Å. Atoms tagged 0 stayed where the potentials put them, and those tagged 2 moved as one body. The undoped stacks' and crystalline oxides' values were calculated beforehand in the DFT code, with the same PAW files. A threshold shift is the vacuum step of a blank, which is the same stack with a layer of HfO₂, less this stack's.", "check_against_measurements": "This method missed its check: for six elements, differences between mean shifts were 0.32 V off, where 0.25 was allowed and predicting no change gives 0.44. That supports a large change's direction, and not its size. The other quantities are unchecked. No measured shift was compared for Nb. Measured with Ti alone, in other stacks: about +0.25 V for 1 nm of its oxide (Maeng et al., Applied Physics Letters 96, 082905, 2010).", "limits": "There is no silicon channel, gate metal or fixed charge, and the layer was put at the interface by hand. The potentials have no explicit long-range electrostatics. PET-MAD's energies favour large dipoles more than r²SCAN's do, so it probably exaggerates differences between layers. The slab's free faces can set its gap. The melt's height is fixed by an assumed volume for each oxide, which the added thickness mostly repeats.", "note": "This is one small glass. Its step scatters from glass to glass by 0.6 to 1.2 V, depending on the layer, so only the mean of many is a prediction. A state's shares are as the DFT code divides it among the atoms, and another division would give other shares.", "zero_of_the_shifts": "The blank only adds HfO₂ to HfO₂, which should shift nothing, yet its vacuum step lies 0.26 ± 0.05 V from that of the stack with no layer, for an unknown cause. So the zero of these shifts is unsure by about that much, and those from the blank were mostly more negative than the measured ones. This layer's mean shift is negative from the blank and positive from the stack with no layer, so the calculation doesn't show which way it moves a threshold.", "threshold_shift_of_all_cells_V": {"mean": -0.107, "standard_error": 0.066, "cells": 125, "mean_from_the_stack_with_no_layer": 0.155}, "r2SCAN": {"vacuum_step_hafnia_less_silica_eV": -1.678, "slab_gap_eV": 3.485, "highest_filled_state_shares": {"O": 0.95, "Si": 0.0, "Hf": 0.05, "Ti": 0.0, "Nb": 0.0}, "lowest_empty_state_shares": {"O": 0.22, "Si": 0.0, "Hf": 0.04, "Ti": 0.71, "Nb": 0.04}, "threshold_shift_V": -0.018, "largest_force_left_eV_per_angstrom": 0.042, "dopants": {"Nb": {"effective_coordination_number": 5.24, "oxygen_bond_angstrom": 1.933, "share_of_its_oxygens_on_Si": 0.36, "share_of_its_oxygens_on_Hf": 0.64}, "Ti": {"effective_coordination_number": 4.17, "oxygen_bond_angstrom": 1.851, "share_of_its_oxygens_on_Si": 0.43, "share_of_its_oxygens_on_Hf": 0.52}}, "Si_O_Si_bridges": 38, "oxygens_on_one_Si": 20, "O_O_bonds": 0}, "structure_from_the_learned_potentials": {"cell_angstrom": [10.5, 10.5, 29.0], "elements": "O O O O O Si Si O O O O O O O Si O O Si O O O Si Si Si Si O O Si O O O Si O Si O O O O O O O Si O O O Si O Si O O Si Si O O Si O Si O O Si Si O O O Si O Si O O Si O Si O O O O Hf Hf O Hf Hf O O O O O O O O Hf O O Hf Hf O Hf O Hf Hf O O O Hf O Hf Hf O Hf O Hf O O O O Hf O Hf Hf O Hf O Hf O Hf O O O O O O O O O O O O O O O Hf Hf Hf O O Ti Ti O O Ti Ti O O O O O O Ti Ti O O O Nb Nb O O O O O O", "tags": "0001000011000001111000010111010011111001001001101011111011010011100111102112122122111112222121222111112112221121221212221112111222121122212121121111111111111111111111111", "positions_angstrom": [[8.595, 2.858, 5.148], [7.49, 2.323, 7.458], [4.572, 2.184, 7.743], [0.776, 0.712, 15.337], [8.938, 7.068, 8.4], [7.246, 3.088, 6.049], [4.482, 1.883, 6.154], [7.182, 4.684, 6.332], [4.464, 5.704, 12.47], [5.889, 10.49, 8.859], [0.291, 10.341, 7.813], [3.583, 8.041, 5.696], [9.866, 8.601, 6.106], [5.073, 6.066, 6.26], [10.054, 2.414, 5.75], [10.174, 4.78, 11.306], [2.52, 3.921, 12.227], [4.975, 1.357, 9.085], [3.568, 0.734, 9.663], [5.875, 2.416, 5.469], [7.478, 7.368, 6.298], [3.532, 6.531, 6.3], [8.811, 2.454, 8.38], [1.921, 6.632, 15.298], [6.568, 6.095, 6.835], [8.654, 3.635, 9.48], [0.172, 3.097, 16.517], [1.62, 4.026, 13.56], [2.935, 6.519, 7.821], [3.381, 4.897, 9.934], [10.207, 0.818, 5.412], [3.209, 9.513, 6.284], [2.06, 6.353, 11.54], [1.7, 0.616, 16.654], [2.105, 3.038, 14.743], [0.039, 10.099, 12.593], [9.023, 1.154, 9.246], [2.65, 5.409, 5.487], [6.499, 6.269, 8.456], [5.763, 2.243, 10.192], [4.184, 0.282, 5.908], [2.167, 3.931, 6.028], [0.924, 5.835, 9.331], [8.343, 9.506, 7.925], [10.048, 2.59, 7.36], [7.638, 6.876, 9.428], [6.059, 2.119, 13.273], [9.527, 10.202, 8.822], [7.94, 5.866, 10.63], [0.786, 3.398, 5.324], [3.247, 5.218, 11.54], [7.47, 8.747, 14.108], [9.555, 9.536, 10.309], [4.414, 8.709, 10.074], [0.561, 6.061, 10.899], [2.064, 4.099, 7.662], [3.236, 9.651, 9.45], [3.454, 7.282, 15.259], [1.741, 9.798, 5.688], [8.637, 4.419, 10.906], [8.673, 8.107, 7.13], [3.147, 9.31, 7.886], [10.396, 7.384, 11.514], [2.506, 8.671, 13.082], [9.085, 10.024, 11.834], [3.262, 2.797, 5.623], [2.335, 5.307, 8.733], [7.028, 8.257, 10.017], [8.367, 0.964, 11.815], [5.888, 9.385, 10.092], [8.178, 8.958, 12.647], [0.245, 10.005, 6.222], [3.874, 2.675, 23.785], [8.032, 2.766, 19.683], [6.628, 4.864, 14.578], [1.432, 2.674, 23.846], [6.761, 0.834, 16.366], [2.582, 4.424, 23.42], [9.082, 7.923, 21.831], [4.256, 0.909, 19.519], [10.493, 6.173, 22.321], [9.122, 9.679, 23.782], [1.26, 7.697, 18.822], [5.81, 0.977, 18.232], [2.808, 9.916, 19.688], [8.021, 9.616, 19.653], [1.738, 4.058, 18.485], [9.122, 2.678, 23.784], [6.68, 2.676, 23.838], [2.58, 0.923, 23.419], [6.361, 0.926, 22.02], [4.172, 4.594, 15.485], [7.828, 4.425, 23.413], [3.475, 4.093, 19.75], [1.432, 9.672, 23.844], [10.495, 2.675, 22.315], [9.084, 0.932, 21.828], [2.616, 3.705, 16.584], [1.235, 0.729, 19.866], [5.455, 10.024, 20.275], [4.266, 4.03, 17.884], [10.118, 6.162, 20.175], [2.581, 7.922, 23.421], [2.684, 2.194, 19.852], [9.407, 8.233, 19.327], [5.243, 6.176, 22.311], [6.357, 4.426, 22.022], [7.828, 7.925, 23.413], [8.428, 7.824, 15.06], [5.124, 6.225, 14.299], [3.834, 0.926, 21.834], [1.809, 5.744, 16.689], [6.681, 6.176, 23.837], [3.874, 9.678, 23.791], [9.711, 2.432, 18.253], [3.832, 7.93, 21.834], [3.035, 7.808, 19.816], [7.831, 0.926, 23.411], [1.11, 0.925, 22.03], [10.496, 9.673, 22.315], [4.866, 6.148, 20.094], [8.269, 4.792, 19.8], [0.03, 2.33, 20.118], [5.244, 2.675, 22.312], [8.583, 2.292, 14.798], [8.262, 1.153, 17.692], [2.356, 5.867, 19.937], [1.108, 4.426, 22.034], [1.434, 6.173, 23.852], [3.877, 6.176, 23.788], [9.483, 9.163, 17.507], [6.682, 9.676, 23.839], [2.432, 9.665, 16.747], [0.083, 9.649, 20.271], [9.079, 4.432, 21.829], [3.83, 4.43, 21.831], [9.122, 6.175, 23.793], [9.82, 6.672, 17.552], [1.109, 7.92, 22.032], [7.225, 0.828, 19.728], [5.243, 9.676, 22.316], [6.008, 6.676, 18.534], [5.124, 2.655, 20.244], [6.359, 7.927, 22.022], [5.693, 4.384, 16.6], [7.285, 3.276, 13.915], [0.828, 7.791, 15.322], [1.879, 9.306, 10.234], [6.619, 1.49, 11.66], [9.753, 7.954, 16.26], [7.737, 6.873, 19.457], [0.662, 0.856, 17.951], [7.352, 10.18, 14.858], [7.844, 3.646, 12.106], [6.275, 2.728, 15.983], [0.104, 3.47, 13.458], [10.436, 2.32, 14.904], [3.938, 8.725, 16.508], [5.198, 9.856, 16.281], [6.706, 4.786, 18.332], [6.099, 7.883, 13.937], [0.789, 5.773, 18.59], [1.236, 8.763, 11.934], [5.757, 6.366, 16.543], [4.267, 7.962, 18.224], [2.866, 1.71, 16.973], [1.709, 5.576, 14.097], [9.641, 4.436, 18.474], [6.006, 10.297, 11.44]]}, "structure_after_r2SCAN": {"cell_angstrom": [10.5, 10.5, 29.0], "elements": "O O O O O Si Si O O O O O O O Si O O Si O O O Si Si Si Si O O Si O O O Si O Si O O O O O O O Si O O O Si O Si O O Si Si O O Si O Si O O Si Si O O O Si O Si O O Si O Si O O O O Hf Hf O Hf Hf O O O O O O O O Hf O O Hf Hf O Hf O Hf Hf O O O Hf O Hf Hf O Hf O Hf O O O O Hf O Hf Hf O Hf O Hf O Hf O O O O O O O O O O O O O O O Hf Hf Hf O O Ti Ti O O Ti Ti O O O O O O Ti Ti O O O Nb Nb O O O O O O", "tags": "0001000011000001111000010111010011111001001001101011111011010011100111102112122122111112222121222111112112221121221212221112111222121122212121121111111111111111111111111", "positions_angstrom": [[8.595, 2.858, 5.148], [7.49, 2.323, 7.458], [4.572, 2.184, 7.743], [1.104, -0.088, 15.071], [8.938, 7.068, 8.4], [7.246, 3.088, 6.049], [4.482, 1.883, 6.154], [7.182, 4.684, 6.332], [4.78, 5.241, 12.268], [5.899, 10.458, 8.848], [0.291, 10.341, 7.813], [3.583, 8.041, 5.696], [9.866, 8.601, 6.106], [5.073, 6.066, 6.26], [10.054, 2.414, 5.75], [10.191, 4.756, 11.459], [3.047, 3.296, 11.934], [4.986, 1.334, 9.064], [3.597, 0.71, 9.669], [5.875, 2.416, 5.469], [7.478, 7.368, 6.298], [3.532, 6.531, 6.3], [8.811, 2.454, 8.38], [2.244, 5.858, 15.042], [6.568, 6.095, 6.835], [8.747, 3.656, 9.464], [0.638, 2.36, 16.049], [2.13, 3.128, 13.241], [2.935, 6.519, 7.821], [3.487, 4.815, 9.792], [10.207, 0.818, 5.412], [3.209, 9.513, 6.284], [2.226, 5.732, 11.816], [2.053, -0.118, 16.37], [2.628, 2.065, 14.341], [0.001, 10.192, 12.661], [8.988, 1.141, 9.246], [2.65, 5.409, 5.487], [6.499, 6.269, 8.456], [5.776, 2.223, 10.161], [4.184, 0.282, 5.908], [2.167, 3.931, 6.028], [1.029, 5.826, 9.515], [8.343, 9.506, 7.925], [10.048, 2.59, 7.36], [7.656, 6.838, 9.428], [6.188, 1.911, 13.242], [9.527, 10.202, 8.822], [7.984, 5.83, 10.635], [0.786, 3.398, 5.324], [3.496, 4.783, 11.416], [7.708, 8.266, 13.874], [9.668, 9.505, 10.291], [4.405, 8.644, 10.012], [0.774, 5.896, 11.124], [2.064, 4.099, 7.662], [3.245, 9.637, 9.442], [3.708, 6.606, 14.871], [1.741, 9.798, 5.688], [8.703, 4.388, 10.915], [8.673, 8.107, 7.13], [3.147, 9.31, 7.886], [10.812, 7.328, 11.688], [2.709, 8.769, 12.977], [9.111, 9.937, 11.79], [3.262, 2.797, 5.623], [2.335, 5.307, 8.733], [7.048, 8.228, 9.995], [8.322, 0.826, 11.763], [5.875, 9.317, 10.052], [8.32, 8.684, 12.418], [0.245, 10.005, 6.222], [4.041, 1.962, 23.472], [8.269, 2.111, 19.374], [7.004, 4.41, 14.583], [1.599, 1.962, 23.532], [7.034, 0.272, 16.185], [2.748, 3.711, 23.106], [9.249, 7.211, 21.518], [4.497, 0.199, 19.173], [10.66, 5.46, 22.008], [9.289, 8.966, 23.468], [1.415, 7.008, 18.562], [6.131, 0.366, 18.003], [3.029, 9.21, 19.413], [8.309, 8.974, 19.244], [1.884, 3.282, 18.137], [9.289, 1.965, 23.47], [6.847, 1.963, 23.525], [2.748, 0.211, 23.106], [6.528, 0.214, 21.707], [4.486, 3.948, 15.176], [7.994, 3.713, 23.099], [3.654, 3.356, 19.411], [1.599, 8.959, 23.531], [10.662, 1.963, 22.002], [9.251, 0.219, 21.514], [2.842, 2.987, 16.171], [1.458, 0.015, 19.577], [5.696, 9.338, 19.962], [4.445, 3.339, 17.56], [10.325, 5.39, 19.845], [2.748, 7.21, 23.108], [2.902, 1.465, 19.52], [9.682, 7.552, 18.928], [5.41, 5.463, 21.998], [6.524, 3.714, 21.708], [7.995, 7.212, 23.1], [8.74, 7.274, 14.654], [5.456, 5.676, 14.092], [4.001, 0.214, 21.52], [2.189, 5.135, 16.523], [6.848, 5.464, 23.523], [4.041, 8.966, 23.477], [10.095, 1.78, 17.843], [4.0, 7.217, 21.521], [3.185, 7.116, 19.522], [7.998, 0.214, 23.097], [1.276, 0.212, 21.716], [10.664, 8.961, 22.001], [5.077, 5.474, 19.827], [8.503, 4.088, 19.437], [0.238, 1.617, 19.774], [5.41, 1.963, 21.999], [8.982, 1.795, 14.503], [8.619, 0.542, 17.358], [2.557, 5.135, 19.575], [1.274, 3.714, 21.72], [1.601, 5.46, 23.538], [4.044, 5.463, 23.474], [9.822, 8.486, 17.126], [6.849, 8.964, 23.526], [2.77, 8.919, 16.468], [0.297, 8.939, 19.97], [9.246, 3.719, 21.515], [3.997, 3.717, 21.518], [9.289, 5.462, 23.479], [10.088, 5.992, 17.159], [1.276, 7.207, 21.719], [7.523, 0.166, 19.514], [5.41, 8.964, 22.002], [6.219, 6.083, 18.318], [5.306, 1.954, 19.94], [6.526, 7.214, 21.709], [5.93, 3.799, 16.356], [7.615, 2.85, 13.83], [1.108, 6.96, 14.886], [1.888, 9.346, 10.244], [6.58, 1.346, 11.587], [10.069, 7.278, 15.872], [8.017, 6.231, 19.1], [0.99, 0.152, 17.64], [7.627, 9.659, 14.681], [7.962, 3.511, 12.068], [6.674, 2.196, 15.797], [0.636, 2.577, 12.966], [10.798, 1.482, 14.427], [4.296, 7.984, 16.245], [5.518, 9.167, 16.126], [6.883, 4.187, 18.067], [6.346, 7.391, 13.738], [1.001, 5.036, 18.253], [1.326, 8.915, 11.993], [5.868, 5.873, 16.334], [4.471, 7.321, 18.011], [3.199, 1.001, 16.694], [2.062, 4.531, 14.124], [9.838, 3.761, 18.032], [5.946, 10.172, 11.435]]}, "run_times": ["melt and quench of 2 cells with the learned potential PET-MAD, 64 runs (169 atoms): 2,472 to 5,498 s each on 4 vCPUs (AMD EPYC, Intel Xeon).", "r²SCAN relaxation, 127 runs (169 atoms): 113 to 826 s each on 16 vCPUs (AMD EPYC, Intel Xeon).", "HSE06 single point, 4 runs (169 atoms): 507 to 950 s each on 16 vCPUs (AMD EPYC, Intel Xeon)."]}